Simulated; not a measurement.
{"formula": "CsPtWO6", "space_group": "Imma", "property": "band gap", "method": {"name": "HSE06, without phonons or spin–orbit coupling", "program": "dft", "known_error": "We have no test on such magnets, and in our tests on 44 magnetic insulators of 3d metals HSE06 missed the measured gap by 0.7 eV on average."}, "notes": ["The least direct gap is taken within one spin.", "Whether the gap is direct is judged in the zone of the magnetic cell, which is twice as large as the crystal's primitive cell and folds its bands.", "HSE06 with spin–orbit coupling isn't set up here for magnets.", "Spin–orbit coupling, which is left out, may change this gap.", "The remaining notes are on the crystal's structure and ground state.", "Without a U, r²SCAN can turn an insulating oxide or halide with moments into a metal.", "r²SCAN can give a metal moments that are too large, or that the real one lacks, and can choose the wrong order."], "caution": "Some of these results are doubtful; see the notes after them.", "values": {"band_gap_eV": 0.08, "gap_type": "indirect", "least_direct_gap_eV": 0.19, "band_gap_with_spin_orbit_eV": null, "sizes_of_the_largest_moments_within_atomic_spheres_μB": {"O": 0.56, "Pt": 0.33}}, "structure": {"cell": {"a": 7.116, "b": 7.317, "c": 10.307}, "sites": [["Cs", "4e", 0, 0.25, 0.6273], ["Pt", "4c", 0.25, 0.25, 0.25], ["W", "4a", 0, 0, 0], ["O", "4e", 0, 0.25, 0.3239], ["O", "4e", 0, 0.25, 0.9395], ["O", "16j", 0.1897, 0.0599, 0.1213]], "relaxed_in": "r²SCAN", "starting_structure": "a calculated one from the Alexandria database"}, "ground_state": {"method": "r²SCAN", "program": "dft", "energy_above_hull_meV_per_atom": 62, "band_gap_eV": 0.0, "band_gap_with_spin_orbit_eV": 0.0, "magnetic_order": "ferromagnetic"}, "notes_on_the_results": {"notes": ["Both edges belong to the minority spin.", "HSE06 can hold up moments and open a false gap in a compound of a 4d or 5d metal that is really a metal, as many ruthenates and molybdates are.", "The remaining notes are on the crystal's structure and ground state.", "In its magnetic order, a distortion shifts atoms by up to 0.02 Å, which is averaged out in the structure that is given.", "Spin–orbit coupling takes the ground state's largest spin moment from 0.30 to 0.13 μB."]}, "run_times": {"this_property": ["HSE06 single point with band energies, 2 runs (36 atoms, 30 k-points, spin-polarised): 85 s (bands at 8 k-points) and 4.0 min (bands at 5 k-points) on 32 vCPUs.", "PBEsol+U single point (36 atoms, 4 k-points, spin-polarised): 22 s on 4 vCPUs (Intel Xeon).", "HSE06 single point (36 atoms, 30 k-points, spin-polarised): 2.7 min on 32 vCPUs (Intel Xeon).", "Together these used 4.4 vCPU-hours."]}}